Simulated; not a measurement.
{"formula": "BiCu3S3", "space_group": "P2_12_12_1", "property": "the optical frequencies, with the atoms that move in each", "method": {"name": "lattice dynamics at Γ, starting from the crystal as relaxed in HSEsol", "program": "our DFT code", "run_in": "HSEsol", "as_run": ["Our DFT code calculated the vibrations at Γ by perturbation theory in HSEsol, for the relaxed crystal. The force constants come from a coarser k-mesh than usual, and are corrected by the change that r²SCAN shows between the two."], "in_general": "The harmonic frequencies at the zone centre of the primitive cell are calculated in the ground state's own method and magnetic order, for a metal or an insulator. They leave out the longitudinal shift, anharmonicity and the rest of the zone, so they can't show that a crystal is stable. Against 15 or more crystals' measurements, r²SCAN's and HSE06's highest frequency was typically 2 or 3% off, more if soft. Our DFT code gives the force constants, or VASP the forces on displaced atoms, from which our own scripts take them. The scripts impose the crystal's symmetry and the acoustic sum rule, and find the modes."}, "notes": ["Our DFT code calculated the vibrations at Γ by perturbation theory in HSEsol, for the relaxed crystal. The force constants come from a coarser k-mesh than usual, and are corrected by the change that r²SCAN shows between the two."], "structure": {"cell": {"a": 6.62, "b": 7.675, "c": 10.345}, "sites": [["Bi", "4a", 0.118, 0.1964, 0.2601], ["Cu", "4a", 0.0214, 0.5614, 0.5403], ["Cu", "4a", 0.0624, 0.1802, 0.598], ["Cu", "4a", 0.1306, 0.3627, 0.9113], ["S", "4a", 0.0951, 0.8152, 0.4278], ["S", "4a", 0.1031, 0.8279, 0.0618], ["S", "4a", 0.1224, 0.5546, 0.7476]], "relaxed_in": "HSEsol", "starting_structure": "a measured one from the Crystallography Open Database"}, "values": {"lowest_optical_vibration_at_Γ_in_cm⁻¹": 25, "highest_vibration_at_Γ_without_the_longitudinal_shift_in_cm⁻¹": 358}, "notes_on_the_results": {"notes": ["Optical vibrations at Γ in cm⁻¹, each with the element that has the largest share of its kinetic energy: 25 (55% Bi), 34 (75% Cu), 36 (89% Cu), 38 (66% Cu), 41 (78% Cu), 47 (74% Bi), 49 (59% Bi), 50 (52% Cu), 50 (76% Bi), 52 (57% Bi), 53 (50% Cu), 56 (79% Cu), 59 (74% Cu), 61 (68% Cu), 61 (75% Cu), 62 (62% Cu), 63 (54% Cu), 64 (73% Cu), 67 (62% Cu), 70 (63% Bi), 70 (71% Cu), 73 (44% Cu), 74 (48% Bi), 75 (76% Cu), 75 (52% Cu), 79 (74% Cu), 86 (62% Cu), 88 (65% Cu), 91 (69% Cu), 93 (80% Cu), 96 (80% Cu), 106 (92% Cu), 107 (82% Cu), 108 (85% Cu), 111 (85% Cu), 124 (78% Cu), 132 (68% Cu), 132 (91% Cu), 132 (64% Cu), 137 (86% Cu), 148 (88% Cu), 151 (82% Cu), 158 (81% Cu), 163 (83% Cu), 163 (81% Cu), 227 (75% S), 233 (76% S), 233 (72% S), 240 (76% S), 241 (71% S), 242 (71% S), 243 (68% S), 247 (69% S), 249 (77% S), 251 (79% S), 258 (79% S), 260 (80% S), 274 (83% S), 276 (84% S), 278 (83% S), 286 (87% S), 291 (86% S), 294 (90% S), 294 (88% S), 298 (88% S), 305 (83% S), 309 (85% S), 315 (91% S), 315 (89% S), 316 (90% S), 319 (86% S), 323 (90% S), 324 (88% S), 324 (85% S), 330 (93% S), 342 (90% S), 349 (91% S), 356 (87% S), 357 (83% S), 357 (85% S), 358 (86% S). In a polar crystal these are the transverse frequencies.", "Each element's frequency in cm⁻¹, if one of its atoms moved in every primitive cell, all in step, with the other atoms held, as a root mean square over sites and directions: Bi 105, Cu 139 and S 273. The root mean square of all the frequencies at Γ, with the three acoustic ones as zero, is 205 cm⁻¹."]}, "run_times": {"this_calculation": ["Our DFT code, HSEsol DFPT Γ-point phonons with their ground state (28 atoms, 8 k-points): 63 min on 32 vCPUs (Intel Xeon).", "Our DFT code, r²SCAN DFPT Γ-point phonons with their ground state, 2 runs (28 atoms): 96 s (8 k-points) and 5.6 min (54 k-points) on 16 vCPUs.", "Together these used 35 vCPU-hours."]}}